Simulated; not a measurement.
{"formula": "Sr4OBr6", "space_group": "P6_3mc", "property": "Pockels effect", "method": {"name": "r²SCAN perturbation theory for χ⁽²⁾, the Raman tensors and the Born charges, and r²SCAN+rVV10 finite displacements for the vibrations at Γ, in a clamped cell at 0 K and at low optical frequency", "program": "The DFT code, with our own scripts for combining those by Veithen, Gonze and Ghosez's formula", "known_error": "In our tests on ten bulk crystals with gaps over 1.5 eV in r²SCAN, a main entry was typically 16% from the measured one and 0.6 to 1.3 times it, but three or four times off against films of AlN and GaN, and other entries were rougher."}, "notes": ["r is in Voigt's notation, with x along a and z along c. Symmetry gives the entries that aren't listed, and all change sign in the inverted crystal.", "Each largest value is over all polarisations of the light and directions of the field. The field's sense, which isn't given, is the one that makes r positive, and its parts' signs follow that.", "A field E changes the refractive index n by −n³rE/2.", "The remaining notes are on the crystal's structure and ground state.", "The gap of a halide in r²SCAN+rVV10 is typically 25 to 35% too narrow, by our tests."], "values": {"largest_r_pm_per_V": 0.61, "largest_n3r_pm_per_V": 3.66, "largest_n3r_over_the_permittivity_along_the_field_pm_per_V": 0.45, "of_the_largest_r": {"light_polarised": "at θ = 46° from z, at any φ", "field": "at θ = 72° from z and at the light's φ", "electrons_part_pm_per_V": 0.09, "ions_part_pm_per_V": 0.51, "clamped_permittivity_along_the_field": 8.18, "vibrations_that_give_most": [{"frequency_cm-1": 63, "part_pm_per_V": 0.24, "kinetic_energy": "86% on Br and 14% on Sr"}, {"frequency_cm-1": 363, "part_pm_per_V": -0.17, "kinetic_energy": "94% on O"}, {"frequency_cm-1": 102, "part_pm_per_V": 0.14, "kinetic_energy": "86% on Br and 14% on Sr"}]}, "r_pm_per_V": {"r51": -0.58, "r13": -0.27, "r33": -0.1}, "electrons_parts_pm_per_V": {"r51": -0.1, "r13": -0.1, "r33": 0.12}, "ions_parts_pm_per_V": {"r51": -0.48, "r13": -0.17, "r33": -0.21}, "refractive_indices_for_light_polarised": {"across c": 1.817, "along c": 1.825}}, "structure": {"cell": {"a": 9.835, "c": 7.522}, "sites": [["Sr", "2b", "1/3", "2/3", 0], ["Sr", "6c", 0.2002, 0.7998, 0.4135], ["O", "2b", "1/3", "2/3", 0.3138], ["Br", "6c", 0.1372, 0.8628, 0.027], ["Br", "6c", 0.4665, 0.5335, 0.7096]], "relaxed_in": "r²SCAN+rVV10", "starting_structure": "a calculated one from the Materials Project"}, "ground_state": {"method": "r²SCAN+rVV10", "program": "dft", "energy_above_hull_meV_per_atom": 0, "magnetic_order": "none"}, "notes_on_the_results": {"notes": ["The electrons' response keeps r²SCAN's own gap, which is about 5.1 eV on its k-mesh, though a mesh can miss the band edges. The cell is clamped, as above its acoustic resonances, so the part that a piezoelectric strain adds is left out.", "The product n³r is largest for about the same light and field as r.", "The ratio of n³r to the clamped permittivity along the field is largest for about the same light and field as r."]}, "run_times": {"this_property": ["r²SCAN DFPT Raman tensors and χ⁽²⁾ with their ground state (22 atoms, 2×2×2 k-mesh, 36-point k-mesh for the density and further k-points of its own for the field's response): 73 s on 16 vCPUs (AMD EPYC).", "r²SCAN+rVV10 finite-difference Γ-point phonons with their ground state (22 atoms, 3×3×3 k-mesh): 1.8 min on 16 vCPUs (AMD EPYC).", "r²SCAN DFPT permittivity and Born charges with their ground state (22 atoms, 3×3×3 k-mesh, further k-points of its own for the field's response): 27 s on 16 vCPUs (AMD EPYC).", "Together these used 56 vCPU-minutes."]}}